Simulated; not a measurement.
{"formula": "BaZnInBi2", "space_group": "C2/m", "property": "electric field gradients and quadrupole couplings", "method": {"name": "r²SCAN+rVV10", "program": "dft", "known_error": "In our tests on 74 crystals, 83 quadrupole couplings of various elements lay typically 10% from the measured ones, and within 25% four times in five, though small ones can be far off."}, "notes": ["The gradients are for atoms at rest. Vzz is the tensor's principal value of largest size. A coupling is the size of eQVzz/h, for the isotope's tabulated quadrupole moment Q (Stone, IAEA, INDC(NDS)-0833, 2021, and for Bi arXiv:2503.19488). A site's number counts its element's sites in the structure's order. The gradients are calculated with harder PAW data than usual, which can change the gradients at elements other than Bi by about a tenth.", "Spin–orbit coupling is left out, which can move the gradients at and beside In and Bi. In our tests it moved some heavy elements' by next to nothing, and Bi's in Bi₂Se₃ by over half."], "caution": "Some of these results are doubtful; see the notes after them.", "structure": {"cell": {"a": 13.009, "b": 5.252, "c": 9.91, "beta": 102.6}, "sites": [["Ba", "4i", 0.1411, 0, 0.2099], ["Zn", "4i", 0.0977, 0, 0.5589], ["In", "4i", 0.4338, 0, 0.2728], ["Bi", "4i", 0.1543, 0, 0.8541], ["Bi", "4i", 0.3477, 0, 0.5425]], "relaxed_in": "r²SCAN+rVV10", "starting_structure": "a calculated one from the Alexandria database"}, "values": {"sites": {"Ba": {"Vzz_1e21_V_per_m2": 4.21, "asymmetry": 0.96, "isotope": "137Ba", "quadrupole_coupling_size_MHz": 24.0, "highest_NQR_line_MHz": 13.7}, "Zn": {"Vzz_1e21_V_per_m2": -2.34, "asymmetry": 0.66, "isotope": "67Zn", "quadrupole_coupling_size_MHz": 6.92, "highest_NQR_line_MHz": 1.94}, "In": {"Vzz_1e21_V_per_m2": 6.1, "asymmetry": 0.26, "isotope": "115In", "quadrupole_coupling_size_MHz": 114, "highest_NQR_line_MHz": 18.9}, "Bi1": {"Vzz_1e21_V_per_m2": -58.6, "asymmetry": 0.66, "Vzz_axis": "at 66° to its shortest bond (to Zn)", "isotope": "209Bi", "quadrupole_coupling_size_MHz": 598, "highest_NQR_line_MHz": 96.1}, "Bi2": {"Vzz_1e21_V_per_m2": 28.3, "asymmetry": 0.77, "Vzz_axis": "at 81° to its shortest bond (to Zn)", "isotope": "209Bi", "quadrupole_coupling_size_MHz": 289, "highest_NQR_line_MHz": 45.8}}}, "ground_state": {"method": "r²SCAN+rVV10", "program": "dft", "energy_above_hull_meV_per_atom": 120, "magnetic_order": "none"}, "notes_on_the_results": {"notes": ["By Löwdin's projections, Bi1's p orbital along the axis of Vzz holds 1.42 electrons, and the two across it 1.12 each on average; Bi2's p orbital along the axis of Vzz holds 1.12 electrons, and the two across it 1.26 each on average. These counts move charge from anions to cations, so they compare only between sites with like neighbours, and to about 0.03 electron. In our tests such counts followed large changes of a gradient, but not always those of about 10%.", "At Ba, Zn and In, a coarser mesh of k-points may change the gradient by up to a quarter, or by 0.04 × 10²¹ V/m² where it is small.", "Where the asymmetry is near 1, Vzz's sign and axis say little."]}, "run_times": {"this_property": ["r²SCAN+rVV10 single point with electric field gradients, 2 runs (10 atoms, 800 eV cutoff): 85 s (576 k-points) and 3.2 min (1,280 k-points) on 16 vCPUs (Intel Xeon).", "r²SCAN+rVV10 single point (10 atoms, 300 k-points): 27 s on 16 vCPUs (Intel Xeon).", "Together these used 81 vCPU-minutes."]}}